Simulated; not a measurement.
{"formula": "K2Mg5Sn3", "space_group": "I4/mmm", "property": "Seebeck coefficient against doping and temperature", "of": {"carriers": "holes"}, "method": {"name": "Boltzmann equation at a constant relaxation time, on HSE06's bands with spin–orbit coupling, as our own script fitted them to its levels and r²SCAN's", "program": "The DFT code and BoltzTraP2 26.3.1", "known_error": "In our tests on five undoped semimetals at 300 K, it had the wrong sign in two, and missed the measured coefficients by 8 to 79 μV/K, while it gave another, Fe₂VAl, a false gap of about 1 eV. In later tests with the DFT code on ScAs and WSi₂, whose bands overlap by over 1 eV, it had the right signs, and missed their small coefficients by up to 7 μV/K. Our only test on a doped crystal whose bands overlap by over 0.1 eV in r²SCAN was Cu₃SbSe₄, which is really a semiconductor, and there it missed measured coefficients by up to 370 μV/K. Our checks add no k-points between the lines that a note describes, so a value can occasionally be off by several times what they show, above all where many bands cross near an edge, as in a supercell."}, "notes": ["Each mass is that of one parabolic band with as many holes and the same conductivity or Seebeck coefficient. Those are of the holes alone, and count the undoped crystal's own among them.", "While one sign of carrier conducts, the coefficient depends on how the relaxation time changes with energy, and not on its length. The second set of values has scattering in proportion to the density of states, which in doped crystals missed measurements by more, nearly always falling short, and sometimes had the wrong sign. Among undoped semimetals it had the measured sign in CoSi, NbP, NbAs, TaAs and ScAs, but on r²SCAN's bands not in Fe₂VAl.", "Doping only moves the Fermi level in the static crystal's bands, which is crude at 10²¹ per cm³. Phonon drag and polarons are left out, and whether the crystal can be so doped or so heated isn't calculated."], "caution": "Some of these results are doubtful; see the notes after them.", "values": {"net_doping_per_cm3": [1e+18, 1e+19, 1e+20, 1e+21], "seebeck_coefficient_microvolt_per_K": {"300 K": [18, 20, 38, 17], "600 K": [-21, -20, -7, 39], "900 K": [-44, -43, -34, 42]}, "seebeck_coefficient_with_scattering_by_density_of_states_microvolt_per_K": {"300 K": [-27, -27, -24, 51], "600 K": [-71, -70, -58, 42], "900 K": [-89, -89, -81, 14]}, "seebeck_coefficient_by_axis_microvolt_per_K": {"a": {"300 K": [16, 19, 36, 18], "600 K": [-23, -22, -9, 40], "900 K": [-45, -44, -35, 42]}, "c": {"300 K": [80, 81, 86, -18], "600 K": [54, 54, 56, 16], "900 K": [4, 5, 13, 42]}}, "conductivity_over_relaxation_time_1e18_per_ohm_m_s": {"300 K": [19, 19, 20, 37], "600 K": [27, 27, 27, 35], "900 K": [37, 37, 36, 39]}, "conductivity_over_relaxation_time_by_axis_1e18_per_ohm_m_s": {"a": {"300 K": [27, 27, 29, 53], "600 K": [40, 40, 40, 51], "900 K": [54, 54, 53, 57]}, "c": {"300 K": [1.6, 1.7, 2.0, 3.7], "600 K": [2.0, 2.0, 2.2, 3.0], "900 K": [2.3, 2.3, 2.4, 3.0]}}, "undoped_seebeck_coefficient_microvolt_per_K": {"300 K": 18, "600 K": -21, "900 K": -45}, "undoped_seebeck_coefficient_with_scattering_by_density_of_states_microvolt_per_K": {"300 K": -27, "600 K": -71, "900 K": -89}, "undoped_seebeck_coefficient_by_axis_microvolt_per_K": {"a": {"300 K": 16, "600 K": -23, "900 K": -46}, "c": {"300 K": 80, "600 K": 54, "900 K": 3}}, "undoped_conductivity_over_relaxation_time_1e18_per_ohm_m_s": {"300 K": 19, "600 K": 27, "900 K": 37}, "undoped_conductivity_over_relaxation_time_by_axis_1e18_per_ohm_m_s": {"a": {"300 K": 27, "600 K": 40, "900 K": 54}, "c": {"300 K": 1.6, "600 K": 2.0, "900 K": 2.3}}, "undoped_carriers_of_each_sign_per_cm3": {"300 K": 1.3e+20, "600 K": 2.6e+20, "900 K": 3.8e+20}, "fermi_level_below_the_valence_band_top_eV": {"300 K": [0.02, 0.03, 0.04, 0.13], "600 K": [0.01, 0.02, 0.03, 0.14], "900 K": [0.0, 0.01, 0.02, 0.14]}, "conductivity_mass_in_electron_masses": {"300 K": [0.5, 0.5, 0.51, 0.79], "600 K": [0.68, 0.68, 0.69, 0.91], "900 K": [0.81, 0.81, 0.83, 0.96]}, "seebeck_mass_in_electron_masses": {"300 K": [2.4, 2.4, 2.3, 0.81], "600 K": [1.7, 1.7, 1.7, 1.2], "900 K": [1.5, 1.5, 1.5, 1.4]}, "highest_power_factor_over_relaxation_time_1e10_W_per_m_K2_s": {"300 K": 7.0, "600 K": 5.4, "900 K": 7.1}, "doping_at_that_power_factor_per_cm3": {"300 K": 4e+20, "600 K": 1e+21, "900 K": 1e+21}, "seebeck_coefficient_at_that_power_factor_microvolt_per_K": {"300 K": 52, "600 K": 39, "900 K": 42}, "overlap_of_these_bands_eV": 0.11}, "structure": {"cell": {"a": 4.965, "c": 23.402}, "sites": [["K", "4e", 0, 0, 0.3012], ["Mg", "2a", 0, 0, 0], ["Mg", "8g", 0, 0.5, 0.0798], ["Sn", "2b", 0, 0, 0.5], ["Sn", "4e", 0, 0, 0.1411]], "relaxed_in": "r²SCAN", "starting_structure": "a calculated one from the Materials Project"}, "ground_state": {"method": "r²SCAN", "program": "dft", "energy_above_hull_meV_per_atom": 0, "magnetic_order": "none"}, "notes_on_the_results": {"notes": ["The bands are r²SCAN's, corrected by a fit to HSE06's own levels at 36 k-points. Near the edges the fit misses a point that is left out of it by about 8 meV, on average.", "The bands have an overlap of 0.11 eV, against an overlap of 0.14 eV in r²SCAN with spin–orbit coupling. A narrow gap or an overlap can change much with the method, and these results with it.", "Within 0.3 eV of their top, the valence bands have maxima at a point near k = (0.13, 0.12, 0) (4 valleys), at a point near k = (0.17, 0, 1) (4 valleys, 0.03 eV lower), at a point near k = (0.06, 0.06, 0.5) (8 valleys, 0.06 eV lower) and at a point near k = (0.15, 0.03, 0.01) (4 valleys, 0.28 eV lower). Here k is in the reciprocal axes of the conventional cell. Valleys with a barrier of under 15 meV between them count as one. Where two bands cross, the interpolation can make the crossing look like a valley.", "The sums count the calculated bands' states within 1.2 eV of the band edges, with BoltzTraP2's limit on the Fermi function's argument (fd._FD_XMAX) set to 60. For the second set, our script finds the mean squared velocity at each energy in bins of 0.005 meV, on up to eight randomly shifted k-meshes.", "BoltzTraP2 interpolated the bands from 1,149 k-points that symmetry leaves distinct, and misses further points near the edges by about 1 meV. The crystal's lattice planes lie up to 11.7 Å apart, so each k-point near a band edge was put on a line of 16 across the zone, at right angles to those planes. As a check, the sums were repeated with lines of half as many, and with a Fourier series that is smoother from one line to the next, and on a coarser mesh of the interpolated bands, each time with other random shifts. That changes the given tables of Seebeck coefficients and conductivities by 2% or less, with a coefficient's size taken as at least 86 μV/K and at most 500.", "If the real crystal has a gap, even HSE06 may leave it too narrow or closed, since the structure was relaxed without one, which can move the bonds that set it.", "The undoped crystal's own electrons and holes change the coefficient by 10 μV/K or more up to 10²⁰ per cm³ at 300 K, up to 10²¹ at 600 K and up to 10²¹ at 900 K, and the second set's often at heavier doping and lower temperature too. Those values, of which some even have their sign reversed, hang on the overlap, and on giving electrons and holes the same relaxation time.", "The undoped values hang on the overlap, and the coefficient above all on the assumption that electrons and holes have the same relaxation time. At 300 K the two sets disagree even in its sign, so the bands alone don't settle it.", "The values without an axis are for grains of all orientations side by side. It can conduct under 5% as well along c as it does at best, so the coefficient there is of little use, and a few carriers of the other sign can set it.", "The highest power factor is sought among the dopings of 10¹⁷ to 10²¹ per cm³ that give the coefficient the carriers' own sign, and leave the Fermi level within 0.5 eV of the overlap. At 600 and 900 K it is still rising at one of those limits. At 300, 600 and 900 K its coefficient is under 100 μV/K in size, so the carriers' own conduction of heat would leave a poor thermoelectric."]}, "run_times": {"this_property": ["r²SCAN+SOC single point with band energies, 9 runs (10 atoms, 243 k-points): from 12 s (bands at 1 k-point) to 39 s (bands at 130 k-points) on 16 vCPUs (AMD EPYC), summing to 3.9 min.", "Gaussian-process model of a hybrid's correction to the bands, 3 runs: 2 to 3 s each on 4 vCPUs (AMD EPYC), summing to 8 s.", "HSE06+SOC single point with band energies, 2 runs (10 atoms, 25 k-points, light settings): 76 s (bands at 12 k-points) and 83 s (bands at 18 k-points) on 16 vCPUs (AMD EPYC).", "r²SCAN+SOC single point with band energies, 5 runs (10 atoms, 243 k-points): from 46 s (bands at 117 k-points) to 1.8 min (bands at 116 k-points) on 16 vCPUs (Intel Xeon), summing to 6.5 min.", "BoltzTraP2, band interpolation and Boltzmann transport, 4 runs (10 atoms, 7 bands): from 24 s to 44 s (both of those: 1,149 irreducible k-points) on 4 vCPUs, summing to 2.0 min.", "BoltzTraP2, band interpolation and search for valleys (10 atoms, 7 bands, 573 irreducible k-points): 12 s on 4 vCPUs (Intel Xeon).", "Together these used 3.7 vCPU-hours."]}}